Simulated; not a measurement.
{"material": "amorphous Hf₇₉Mg₁₆La₅ oxide", "nominal_atomic_percent": {"Hf": 28.06, "La": 1.78, "Mg": 5.68, "O": 64.48}, "how_its_cells_were_made": "The learned potential PET-MAD-S 1.6 cooled 6 melts of about 100 atoms (starting temperature 4200 to 4500 K) at 93 to 280 K/ps, with its pressure corrected to DFT's, to 45% of their starting temperature, and then to 300 K in a few ps. VASP, in r²SCAN+rVV10 without spin, then relaxed each glass's atoms and volume at 0 K. Springs kept the hot anions from pairing. So fast a quench leaves more disorder than a real glass has, and the composition may really crystallise or unmix.", "cell": "Number 4 of 6. One cell's values scatter about the glass's.", "atoms_in_the_cell": {"Hf": 28, "La": 2, "Mg": 6, "O": 65}, "structure": {"method": "A learned potential's quench, last relaxed in r²SCAN+rVV10 by our DFT code.", "cubic_cell_side_angstrom": 10.875, "positions_angstrom": {"Hf": [[6.27, 2.85, 9.26], [8.3, 7.94, 2.0], [2.81, 3.62, 0.06], [2.77, 8.29, 8.15], [8.89, 10.26, 4.43], [7.65, 5.71, 10.1], [0.4, 0.8, 9.74], [3.63, 6.74, 2.22], [10.3, 5.29, 2.36], [6.57, 1.65, 3.85], [1.57, 3.55, 7.76], [6.93, 3.72, 6.23], [4.39, 5.16, 5.02], [4.23, 1.68, 6.04], [8.66, 9.17, 8.92], [5.1, 1.65, 1.16], [8.12, 6.76, 5.28], [1.1, 0.36, 6.1], [7.02, 4.78, 2.83], [0.48, 8.71, 2.84], [2.34, 1.08, 2.92], [1.14, 5.68, 5.44], [9.96, 2.65, 4.01], [5.23, 9.83, 2.89], [6.46, 10.13, 6.49], [5.86, 6.55, 7.56], [2.5, 9.28, 0.41], [9.94, 3.62, 10.38]], "La": [[5.68, 9.11, 10.32], [8.58, 0.45, 0.86]], "Mg": [[2.97, 8.04, 5.16], [3.48, 0.92, 8.76], [0.22, 8.33, 6.27], [1.45, 6.23, 10.75], [9.27, 1.33, 7.52], [9.81, 6.05, 7.69]], "O": [[4.58, 7.66, 8.63], [3.99, 8.44, 3.54], [8.58, 6.07, 3.34], [6.09, 4.99, 9.18], [7.72, 2.71, 7.79], [4.57, 0.94, 3.45], [5.11, 5.54, 2.88], [1.88, 10.11, 2.42], [4.41, 6.92, 6.05], [1.78, 7.69, 1.6], [8.62, 1.14, 3.48], [6.86, 8.04, 6.37], [10.35, 1.86, 0.35], [9.55, 9.7, 2.4], [6.23, 2.99, 2.27], [7.43, 6.12, 1.16], [10.85, 9.95, 4.83], [2.64, 4.29, 6.09], [2.39, 1.68, 7.23], [8.34, 8.38, 4.07], [6.58, 5.47, 4.78], [6.65, 10.3, 4.36], [9.07, 3.81, 2.12], [10.23, 7.24, 1.77], [7.9, 3.35, 4.45], [8.35, 8.94, 0.05], [2.15, 1.91, 9.87], [5.31, 4.69, 6.87], [2.07, 9.46, 6.5], [0.19, 4.65, 6.95], [2.52, 1.18, 4.88], [3.12, 2.38, 1.65], [6.83, 9.97, 8.43], [0.74, 10.16, 0.03], [4.53, 10.63, 6.52], [1.83, 7.85, 9.79], [4.17, 10.6, 1.12], [2.04, 4.65, 9.32], [2.96, 5.38, 0.93], [9.58, 5.53, 9.59], [4.84, 2.15, 7.98], [10.39, 1.8, 5.75], [6.41, 1.44, 5.89], [8.52, 10.55, 6.4], [0.42, 4.64, 0.7], [7.25, 7.4, 9.08], [5.14, 3.18, 4.84], [4.14, 7.96, 0.7], [1.04, 7.65, 4.38], [9.19, 0.22, 9.39], [6.56, 0.48, 2.04], [7.94, 3.59, 10.43], [6.27, 1.17, 10.43], [0.13, 4.48, 4.01], [0.26, 0.14, 7.84], [1.76, 7.0, 6.88], [9.94, 8.11, 7.91], [10.04, 6.65, 5.73], [3.34, 9.96, 9.4], [10.66, 2.72, 8.73], [2.77, 5.92, 4.03], [7.89, 5.51, 6.99], [0.53, 1.8, 3.03], [6.46, 8.68, 1.89], [4.69, 3.17, 10.64]]}}, "density": {"method": "The volume that VASP's r²SCAN+rVV10 gave after the learned potential's quench.", "known_error": "It was 4% from the measured density (root mean square) in 45 oxide glasses and dense films.", "g_per_cm3": 8.34}, "thermal_conductivity": {"method": "Calculated by the harmonic theory of Allen and Feldman, in r²SCAN+rVV10 without spin, by our plane-wave PAW DFT code. That relaxed the cell's atoms again at its volume, to 0.003 eV/Å, and found its force constants by perturbation theory, at 500 eV and Γ. They were interpolated to 4×4×4 wavevectors, with the long-ranged forces of the Born charges. A mode's diffusivity sums its couplings to the others by the heat flux, and we gave that sum's delta function a Gaussian's standard deviation of 1.1 meV, which is four spacings of the lower half of the modes. The modes have Bose–Einstein statistics, and the structure is frozen at every temperature. Anharmonicity, the long free paths of sound waves, any electrons' heat and a film's interfaces are left out.", "known_error": "It usually reads low, and it failed its check on films. For about 55 bulk oxide glasses at room temperature, it gave a median 0.8 of the measured value, and 0.65 to 1.1 for eight in ten. About a quarter of those were measured as diffusivities, which we multiplied by our own heat capacities. For 19 oxide and nitride films the median was 0.8 too, but that range was 0.5 to 1.6, and it predicted the changes between one laboratory's films no better than assuming none. In–Zn and In–Ga–Zn oxides read 0.45 to 0.75, and no oxide of Hf or Zr could be checked. Other temperatures are nearly unchecked, and the cold values can be much lower still, as Si₃N₄'s was at 100 K.", "cautions": ["Some of these results are doubtful; see the notes after them."], "at_300_k_w_per_m_k": 0.82, "along_x_y_and_z_at_300_k_w_per_m_k": [0.805, 0.803, 0.852], "by_temperature_w_per_m_k": {"100 K": 0.403, "150 K": 0.557, "200 K": 0.674, "250 K": 0.759, "300 K": 0.82, "400 K": 0.896, "500 K": 0.938, "600 K": 0.964}, "notes_on_the_results": {"cautions": ["In this cell, some interpolated modes away from Γ are imaginary, and are left out."]}}, "dielectric_response": {"method": "Perturbation theory in r²SCAN+rVV10 by our DFT code, on a shifted 2×2×2 mesh, with the ions' part from the harmonic modes at Γ. One soft mode can dominate that part in a cell.", "known_error": "These weren't themselves checked against measurements. In 356 oxide cells both constants were a median 2% above those of a method in VASP, whose static constant erred by about 25% against measured oxides. That one was 1.6 to 1.8 times too high for five of nine films with much La or Zr, and only 0.4 to 0.6 of the four highest measured constants, those of Nb₂O₅, SrTa₂O₆, LaLuO₃ and a bismuth borate.", "electronic_dielectric_constant": 4.09, "static_dielectric_constant": 21.3, "mean_born_charges_e": {"Hf": 4.85, "La": 4.28, "Mg": 2.21, "O": -2.42}}, "notes_on_the_results": {"remarks": ["1 of the 6 melts showed Bragg peaks at first, and ended amorphous only when cooled again, faster."]}, "run_times": ["r²SCAN+rVV10 relaxation, perturbation theory with a field and Allen–Feldman sums in our DFT code (101 atoms): 818 s on 16 vCPUs (AMD EPYC)."]}